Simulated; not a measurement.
{"material": "amorphous Ge₂₂Sn₁₂Te₆₆", "family": "infrared chalcogenide glasses", "design": {"base": "Te", "second": "Ge", "second_percent": 22, "third": "Sn", "third_percent": 12, "fourth": null, "fourth_percent": 0}, "nominal_atomic_percent": {"Ge": 22.0, "Sn": 12.0, "Te": 66.0}, "method": "One cell of this glass, which learned potentials quenched from the melt and DFT then relaxed. One cell's values scatter about the glass's. The melts were cooled under a load, which was chosen to bring six trial glasses near their measured densities. So fast a quench leaves more disorder than a real glass has, and the composition may really crystallise or unmix. The cells were relaxed in r²SCAN+rVV10 at one k-point, without spin, first by VASP and then more tightly by our DFT code, which moved this cell's atoms by up to 0.27 Å. The density, the neighbours, the spectrum and HSE06's levels are our DFT code's, of the cells as it left them. The moduli, the formation energy and any dielectric constant are VASP's, of the cells as VASP had left them. A cell counts as relaxed if no force is over 0.15 eV/Å. A learned potential proposes how the ions follow a strain or a field, and directions in which it slides are pinned. That can leave one cell's modulus a fifth too high. The moduli are Voigt's averages, an upper bound. Neighbours are counted within 0.4 Å of the sum of their covalent radii but not across four-membered rings, and their means are over the atoms. The mean bond length averages each kind of bond's median. The formation energy is from the elements' crystals and molecules, whose runs had their own cutoff and k-meshes, with no correction. The electrons' responses are plain r²SCAN's. The spectrum is our DFT code's, of independent electrons on a 2×2×2 mesh, with the empty bands raised by HSE06's shift. Tauc's line is fitted where α is 100,000 to 400,000 per cm. The index is at 1550 nm, from that spectrum alone. The index leaves out the defects' absorption, below the Tauc gap or under 0.25 eV in r²SCAN. A nearly gapless cell's index can be a fifth from the others'. In plain r²SCAN this cell's gap is 0.55 eV at Γ, but 0.30 eV on the spectrum's mesh, so a gap at Γ overstates its band gap.", "check_against_measurements": {"summary": "Against measurements on chalcogenide films and glasses, this method's mean error, and its root-mean-square error in a change, were: density 3% low and 4% (32 cases, and 1 with no value); Young's modulus 14% low and 20% (32 cases); index 7% high and 11% (18 cases); dielectric constant κ 4% high and 24% (8 cases, and 2 with no value); Tauc gap 22% low and 29% (27 cases). Over amorphous materials of all sorts, they were 1% high and 2% for 50 bond lengths, and 1% high and 13% for 53 coordination numbers. Between like materials the Tauc gap did no better than predicting no change. There were too few cases to judge dielectric constant κ. No formation energy or thermal conductivity was compared. The check didn't have our DFT code's relaxation, spectra and levels, so the errors with those are untested.", "properties": {"density": {"bar": "met", "least_change_taken_as_resolved": "10%"}, "Young's modulus": {"bar": "missed, with an error in a change of 20%, against a bar of 13% and 44% for predicting no change", "least_change_taken_as_resolved": "22%"}, "refractive index": {"bar": "missed, with an error in a change of 11%, against a bar of 3.5% and 22% for predicting no change", "least_change_taken_as_resolved": "13%"}, "mean bond length": {"bar": "missed, with an error in a change of 2.7% among films, against a bar of 2% and 22% for predicting no change", "least_change_taken_as_resolved": "4%"}, "mean coordination number": {"bar": "missed, with an error in a change of 13% (15% among films), against a bar of 10% and 69% for predicting no change", "least_change_taken_as_resolved": "17%"}}, "failed": {"Tauc gap, between like materials": "an error in a change of 29%, against a bar of 9% and 24% for predicting no change"}}, "atoms_in_the_cell": {"Ge": 22, "Sn": 12, "Te": 66}, "density_g_per_cm3": 5.646, "youngs_modulus_gpa": null, "mean_coordination": 2.82, "mean_bond_length_angstrom": 2.789, "formation_energy_ev_per_atom": 0.002, "refractive_index": null, "tauc_gap_ev": null, "bulk_modulus_gpa": null, "shear_modulus_gpa": null, "hse06_gap_between_levels_at_gamma_ev": 0.732, "failures": ["It gave no response to a field. The electrons didn't reach self-consistency."], "structure_from_the_learned_potential": {"cubic_cell_side_angstrom": 14.948, "positions_angstrom": {"Ge": [[14.198, 6.083, 11.093], [9.581, 5.784, 1.626], [8.012, 12.826, 0.202], [5.798, 13.745, 12.265], [11.55, 11.003, 9.65], [14.522, 5.495, 14.761], [14.106, 1.255, 14.776], [2.776, 6.501, 13.41], [4.209, 4.353, 9.17], [10.563, 7.955, 4.79], [6.981, 2.559, 8.414], [13.991, 0.275, 7.182], [6.768, 5.68, 12.88], [6.032, 14.074, 0.983], [10.566, 5.361, 12.662], [2.562, 8.972, 1.497], [5.701, 10.177, 1.084], [5.603, 10.704, 6.832], [14.277, 6.488, 3.976], [5.039, 6.476, 1.253], [9.286, 12.696, 11.606], [13.054, 14.611, 11.438]], "Sn": [[8.487, 13.341, 7.253], [14.181, 2.561, 4.264], [12.148, 12.47, 0.659], [13.228, 8.278, 7.538], [9.013, 5.413, 6.888], [3.396, 1.697, 6.247], [10.412, 1.358, 6.941], [1.725, 12.462, 7.819], [2.076, 8.421, 7.804], [4.667, 13.515, 4.57], [2.7, 1.017, 10.526], [10.27, 1.581, 1.375]], "Te": [[6.546, 7.053, 10.657], [14.363, 10.515, 9.258], [3.817, 6.663, 10.344], [3.886, 14.525, 8.245], [6.285, 12.315, 8.926], [0.94, 9.512, 11.469], [6.947, 11.559, 13.143], [5.722, 4.477, 3.102], [11.202, 3.926, 3.203], [7.089, 11.88, 5.024], [6.995, 0.809, 6.516], [2.0, 3.185, 8.465], [4.035, 9.202, 14.134], [12.238, 13.647, 6.007], [14.006, 12.742, 13.029], [9.756, 9.508, 6.751], [0.979, 0.199, 5.397], [8.543, 3.725, 12.761], [2.339, 6.282, 1.303], [12.037, 8.475, 0.858], [3.35, 12.939, 11.824], [4.938, 8.641, 3.083], [8.371, 10.746, 1.712], [9.826, 14.32, 14.128], [0.064, 14.635, 9.617], [0.808, 4.497, 12.496], [13.052, 2.699, 7.205], [0.334, 3.198, 1.11], [0.469, 8.602, 5.295], [7.527, 14.819, 10.691], [4.622, 4.542, 13.785], [12.874, 0.132, 1.838], [14.69, 9.544, 0.468], [12.5, 1.88, 12.766], [13.457, 8.141, 12.434], [9.42, 3.205, 9.041], [10.61, 7.912, 8.917], [6.438, 0.732, 2.98], [9.273, 14.735, 3.489], [4.194, 12.39, 1.791], [8.363, 7.04, 3.751], [6.159, 8.165, 7.083], [3.842, 6.964, 6.071], [0.094, 6.229, 8.618], [5.834, 4.497, 7.074], [9.747, 7.84, 12.741], [9.165, 3.115, 4.938], [8.418, 10.662, 9.755], [13.742, 11.283, 6.076], [3.265, 10.955, 5.728], [4.027, 2.398, 2.391], [11.18, 13.888, 9.804], [5.172, 0.623, 14.028], [12.244, 9.519, 3.448], [5.57, 2.605, 10.631], [1.004, 4.726, 5.037], [7.71, 3.795, 1.153], [1.014, 14.685, 13.872], [11.448, 10.942, 12.323], [10.568, 12.142, 3.359], [14.645, 11.632, 2.203], [7.699, 7.393, 14.644], [11.908, 4.97, 10.448], [12.083, 6.063, 5.821], [12.005, 4.453, 14.628], [3.217, 10.822, 9.988]]}}, "structure_relaxed_by_dft": {"cubic_cell_side_angstrom": 14.987, "positions_angstrom": {"Ge": [[14.284, 6.097, 11.079], [9.438, 6.047, 1.472], [8.103, 13.011, 0.304], [5.867, 13.813, 12.284], [11.593, 11.028, 9.731], [14.46, 5.569, 14.788], [14.17, 1.246, 14.816], [2.724, 6.51, 13.456], [4.145, 4.33, 9.231], [10.536, 7.973, 4.701], [6.906, 2.497, 8.439], [13.99, 0.262, 7.206], [6.723, 5.595, 12.971], [6.07, 14.22, 1.002], [10.559, 5.346, 12.638], [2.507, 9.081, 1.505], [5.735, 10.265, 0.985], [5.643, 10.716, 6.873], [14.52, 6.454, 3.899], [5.016, 6.581, 1.244], [9.352, 12.738, 11.691], [13.132, 14.612, 11.496]], "Sn": [[8.499, 13.422, 7.387], [14.242, 2.536, 4.255], [12.229, 12.485, 0.726], [13.253, 8.265, 7.401], [8.994, 5.525, 7.081], [3.307, 1.767, 6.374], [10.392, 1.46, 6.966], [1.829, 12.423, 7.891], [2.064, 8.422, 7.821], [4.79, 13.497, 4.62], [2.746, 0.929, 10.533], [10.486, 1.501, 1.52]], "Te": [[6.578, 7.014, 10.77], [14.376, 10.547, 9.043], [3.83, 6.642, 10.392], [3.958, 14.487, 8.224], [6.304, 12.325, 9.001], [0.821, 9.472, 11.369], [6.985, 11.699, 13.341], [5.764, 4.652, 3.15], [11.296, 4.087, 3.382], [7.212, 11.867, 5.109], [7.027, 0.815, 6.477], [1.897, 3.131, 8.62], [3.962, 9.318, 14.167], [12.186, 13.682, 6.031], [14.086, 12.735, 13.075], [9.762, 9.343, 6.819], [0.973, 0.186, 5.457], [8.561, 3.672, 12.997], [2.297, 6.359, 1.298], [12.229, 8.35, 0.884], [3.412, 12.929, 11.851], [4.956, 8.706, 3.02], [8.416, 10.841, 1.733], [9.885, 14.583, 14.23], [0.068, 14.676, 9.62], [0.797, 4.51, 12.588], [13.079, 2.71, 7.175], [0.217, 3.262, 1.114], [0.477, 8.606, 5.266], [7.665, 14.829, 10.671], [4.557, 4.496, 13.845], [13.051, 0.051, 1.896], [14.711, 9.629, 0.256], [12.516, 1.854, 12.825], [13.365, 8.182, 12.292], [9.325, 3.265, 9.098], [10.658, 7.491, 8.876], [6.436, 0.856, 2.997], [9.331, 14.754, 3.55], [4.276, 12.486, 1.793], [8.264, 7.238, 3.621], [6.12, 8.165, 7.169], [3.848, 6.978, 6.102], [0.088, 6.246, 8.566], [5.745, 4.438, 7.109], [9.517, 7.746, 12.485], [9.195, 3.177, 4.937], [8.518, 10.698, 9.843], [13.73, 11.373, 6.034], [3.309, 11.003, 5.745], [4.087, 2.519, 2.509], [11.238, 13.832, 9.851], [5.244, 0.69, 14.028], [12.332, 9.533, 3.456], [5.542, 2.609, 10.691], [1.113, 4.64, 4.997], [7.745, 3.9, 1.171], [1.066, 14.773, 13.869], [11.618, 10.95, 12.416], [10.636, 12.152, 3.384], [14.677, 11.551, 2.202], [7.617, 7.423, 14.664], [11.972, 4.892, 10.446], [12.134, 6.03, 5.593], [11.962, 4.499, 14.661], [3.264, 10.748, 10.054]]}}, "structure_as_vasp_had_left_it": {"cubic_cell_side_angstrom": 14.987, "positions_angstrom": {"Ge": [[14.277, 6.068, 11.121], [9.526, 5.936, 1.567], [8.106, 12.971, 0.259], [5.87, 13.833, 12.283], [11.546, 10.952, 9.716], [14.504, 5.521, 14.842], [14.17, 1.197, 14.797], [2.744, 6.52, 13.464], [4.165, 4.368, 9.248], [10.559, 7.992, 4.729], [6.922, 2.524, 8.439], [13.998, 0.272, 7.162], [6.752, 5.603, 12.991], [6.082, 14.192, 0.986], [10.586, 5.323, 12.67], [2.516, 9.076, 1.513], [5.731, 10.237, 0.983], [5.615, 10.763, 6.886], [14.432, 6.437, 3.986], [5.034, 6.534, 1.251], [9.354, 12.738, 11.68], [13.106, 14.602, 11.445]], "Sn": [[8.518, 13.464, 7.264], [14.224, 2.527, 4.173], [12.201, 12.481, 0.711], [13.24, 8.268, 7.477], [9.004, 5.497, 6.984], [3.285, 1.841, 6.348], [10.426, 1.439, 7.023], [1.789, 12.425, 7.896], [2.08, 8.463, 7.856], [4.74, 13.513, 4.591], [2.747, 0.963, 10.519], [10.467, 1.542, 1.472]], "Te": [[6.625, 7.03, 10.79], [14.384, 10.565, 9.111], [3.868, 6.686, 10.414], [3.909, 14.521, 8.182], [6.333, 12.44, 8.97], [0.887, 9.481, 11.395], [6.971, 11.681, 13.29], [5.755, 4.601, 3.154], [11.27, 4.038, 3.365], [7.161, 11.883, 5.064], [6.981, 0.86, 6.453], [1.901, 3.191, 8.633], [3.955, 9.311, 14.153], [12.205, 13.685, 5.942], [14.024, 12.706, 13.031], [9.726, 9.457, 6.777], [0.982, 0.222, 5.404], [8.574, 3.651, 13.011], [2.305, 6.347, 1.301], [12.259, 8.355, 0.886], [3.42, 12.968, 11.821], [4.973, 8.685, 3.023], [8.395, 10.799, 1.697], [9.897, 14.529, 14.174], [0.069, 14.732, 9.595], [0.816, 4.495, 12.606], [13.078, 2.72, 7.139], [0.303, 3.176, 1.093], [0.461, 8.593, 5.316], [7.663, 14.866, 10.676], [4.575, 4.495, 13.851], [13.022, 0.049, 1.886], [14.726, 9.663, 0.262], [12.524, 1.836, 12.805], [13.446, 8.167, 12.365], [9.343, 3.281, 9.107], [10.605, 7.753, 8.891], [6.456, 0.811, 2.997], [9.337, 14.752, 3.513], [4.265, 12.47, 1.765], [8.301, 7.138, 3.712], [6.128, 8.207, 7.183], [3.853, 7.015, 6.121], [0.095, 6.282, 8.618], [5.766, 4.473, 7.113], [9.567, 7.737, 12.585], [9.171, 3.13, 4.976], [8.461, 10.707, 9.801], [13.69, 11.335, 6.092], [3.274, 11.013, 5.741], [4.074, 2.469, 2.512], [11.213, 13.816, 9.801], [5.249, 0.7, 14.041], [12.372, 9.542, 3.47], [5.55, 2.609, 10.691], [1.097, 4.621, 4.961], [7.753, 3.856, 1.16], [1.042, 14.682, 13.858], [11.527, 10.923, 12.398], [10.631, 12.129, 3.379], [14.662, 11.579, 2.23], [7.632, 7.39, 14.725], [11.975, 4.905, 10.462], [12.087, 6.047, 5.733], [11.99, 4.457, 14.694], [3.293, 10.769, 10.031]]}}, "notes_on_the_results": {"why_null": "Values of refractive_index and tauc_gap_ev that aren't known to be sound are left out. Values of youngs_modulus_gpa, bulk_modulus_gpa and shear_modulus_gpa that aren't known to be sound are left out."}, "run_times": ["melt and quench on a learned NEP in LAMMPS, and an anneal on PET-MAD-S 1.6, 6 runs (100 atoms): 732 to 1,110 s each on 4 vCPUs (AMD EPYC).", "r²SCAN+rVV10 relaxation in our DFT code, 5 runs (100 atoms): 98 to 229 s each on 8 vCPUs (AMD EPYC, Intel Xeon).", "r²SCAN optical spectrum and HSE06 levels in our DFT code, 5 runs (100 atoms): 157 to 182 s each on 16 vCPUs (AMD EPYC, Intel Xeon)."]}